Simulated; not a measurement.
{"formula": "SrYAgSeS2", "space_group": "Cmcm", "property": "large polarons", "method": {"name": "r²SCAN, by Fröhlich's model and Feynman's solution of it, from the band masses, the Born charges and the vibrations at Γ", "program": "dft", "known_error": "In our tests on six simple semiconductors and halides, the electrons' coupling lay within 20% of the value that follows from measurements in five (listed by Devreese, arXiv:cond-mat/0004497) and was half of it in CuCl (whose measured phonon we took from memory), and holes, edges of d or f bands and compounds of Pb, Bi or Po weren't tested."}, "notes": ["Spin–orbit coupling is left out. Where an edge is made of the levels of Se, other than s levels, it can change that carrier's mass severalfold, and the other values change with the mass.", "Masses are in electron masses, at the polar phonons' energy from each band edge, and α is the Fröhlich coupling. The model leaves out short-range forces, which can trap a carrier whatever its α.", "Here k is in the reciprocal vectors of the cell that is given.", "The remaining notes are on the crystal's structure and ground state.", "r²SCAN puts Cu's and Ag's filled d levels too high, so such a compound's gap is typically 0.6 to 1.1 eV too narrow, and can close."], "values": {"electron_frohlich_coupling": 2.53, "electron_polaron_binding_meV": 68, "electron_polaron_mass_m_e": 1.4, "hole_frohlich_coupling": 2.5, "hole_polaron_binding_meV": 68, "hole_polaron_mass_m_e": 1.7, "mean_longitudinal_polar_phonon_meV": 26}, "structure": {"cell": {"a": 4.06, "b": 13.579, "c": 10.621}, "sites": [["Ag", "4c", 0, 0.4747, 0.25], ["Sr", "4c", 0, 0.765, 0.25], ["Y", "4a", 0, 0, 0], ["Se", "4c", 0, 0.0961, 0.25], ["S", "8f", 0, 0.3667, 0.0605]], "relaxed_in": "r²SCAN", "starting_structure": "a calculated one from the Open Quantum Materials Database"}, "ground_state": {"method": "r²SCAN", "program": "dft", "energy_above_hull_meV_per_atom": 70, "magnetic_order": "none"}, "notes_on_the_results": {"notes": ["ε∞ is 5.90 and ε₀ is 17.8, and 1/ε∞ − 1/ε₀, as a mean over directions, is 0.112. The longitudinal polar modes that screen most lie between 18 and 35 meV.", "Electrons, at the zone-boundary point k = (0, 1, 0): the conductivity mass is 0.82, and α uses ⟨√m⟩² = 0.91. Summed over the polar modes, α is 2.53, and with a mean phonon of 26 meV the length √(ħ/2mω) is 12.7 Å. The polaron is bound by 67.9 meV, and its mass is 1.4. With the band's anisotropy, the coupling adds to the polaron's mass, to first order, as α = 2.80 would in a round band. By direction and band, the masses run from about 0.45 to 1.8 or more, so one mass stands for them only roughly.", "Holes, at Γ: the conductivity mass is 0.93, and α uses ⟨√m⟩² = 0.92, over 2 bands. Summed over the polar modes, α is 2.50, and with a mean phonon of 26 meV the length √(ħ/2mω) is 12.5 Å. The polaron is bound by 68.0 meV, and its mass is 1.7. With the band's anisotropy, the coupling adds to the polaron's mass, to first order, as α = 2.97 would in a round band. The bands' mixing, which is left out, would make the polaron heavier. By direction and band, the masses run from about 0.27 to 4.3 or more, so one mass stands for them only roughly.", "Each band within 0.12 eV of an edge is calculated out to 0.4 Å⁻¹ from it, and interpolated smoothly between the calculated directions. The conductivity mass is from the carriers' mean squared speed in those bands, by Boltzmann's weights. Their kT is set to two fifths of the phonons' energy, so that a parabolic band's current would be carried at that energy.", "For the coupling and the range of masses, a band is taken as a parabola in each direction, which understates α and the polaron's mass where it flattens further out. Where it doesn't reach the phonons' energy, the parabola is fitted where it comes nearest to that, and is rough. In the coupling, a split-off band counts by its Boltzmann factor at 300 K, or is left out if it's over 0.04 eV away and flat in some direction. A polaron's mass is the conductivity mass times the factor that Feynman's whole solution gives for the ellipsoid that best fits its band."]}, "run_times": {"this_property": ["r²SCAN DFPT Γ-point phonons, permittivity and Born charges with their ground state (12 atoms, 81 k-points, further k-points of its own for the field's response): 96 s on 16 vCPUs (Intel Xeon).", "r²SCAN single point with band energies, 2 runs (12 atoms, 48 k-points, bands at 56 k-points): 40 s each on 4 vCPUs (Intel Xeon).", "Together these used 31 vCPU-minutes."]}}